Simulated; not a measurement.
{"formula": "Sr4AlMoO8", "space_group": "Cmmm", "property": "band gap", "method": {"name": "HSE06, without phonons or spin–orbit coupling", "program": "dft", "known_error": "In our one test on a magnet of a 4d or 5d metal HSE06's gap was about 2 eV wider than the measured one, and in 44 magnetic insulators of 3d metals it missed by 0.7 eV on average."}, "notes": ["Those differ slightly, which adds to the error of any difference between the runs, and can by itself fail a check.", "Whether the gap is direct is judged in the zone of the magnetic cell, which is twice as large as the crystal's primitive cell and folds its bands.", "An atomic sphere holds only a third to three quarters of a 4d or 5d ion's spin.", "The remaining notes are on the crystal's structure and ground state.", "The gap in r²SCAN+U may be too narrow, but a U on Mo or W can also open a gap in a crystal that is really a metal.", "r²SCAN+U can choose the wrong magnetic order, or give one to a crystal that really has none.", "A U can give moments to a compound with one d electron that really has none, as it does the metal SrVO₃, and VO₂, whose ions really pair."], "caution": "Some of these results are doubtful; see the notes after them.", "values": {"band_gap_eV": 1.44, "gap_type": "direct", "least_direct_gap_eV": 1.44, "sizes_of_the_largest_moments_within_atomic_spheres_μB": {"Mo": 0.5}}, "structure": {"cell": {"a": 5.4, "b": 12.677, "c": 5.459}, "sites": [["Sr", "4i", 0, 0.3502, 0], ["Sr", "4j", 0, 0.1453, 0.5], ["Al", "2a", 0, 0, 0], ["Mo", "2c", 0.5, 0, 0.5], ["O", "4i", 0, 0.1545, 0], ["O", "4j", 0, 0.3396, 0.5], ["O", "8o", 0.25, 0, 0.2459]], "relaxed_in": "r²SCAN+U (U = 2.7 eV on Mo)", "starting_structure": "a guess, made by putting other elements into another crystal's structure, and relaxing or resizing it with learned potentials"}, "ground_state": {"method": "r²SCAN+U", "program": "dft", "energy_above_hull_meV_per_atom": 0, "band_gap_eV": 1.06, "magnetic_order": "antiferromagnetic"}, "notes_on_the_results": {"notes": ["HSE06 can hold up moments and open a false gap in a compound of a 4d or 5d metal that is really a metal, as many ruthenates and molybdates are."]}, "run_times": {"this_property": ["HSE06 single point with band energies (28 atoms, 24 k-points, bands at 4 k-points, spin-polarised): 81 s on 16 vCPUs (AMD EPYC).", "PBEsol+U single point, 2 runs (28 atoms, 16 k-points, spin-polarised): 10 to 16 s each on 4 vCPUs (AMD EPYC).", "PBEsol+U search for the lowest filling of the orbitals (28 atoms, 16 k-points, spin-polarised, light settings): 63 s on 4 vCPUs (AMD EPYC).", "HSE06 single point with band energies (28 atoms, 24 k-points, bands at 4 k-points, spin-polarised): 6.5 min on 16 vCPUs (AMD EPYC).", "Together these used 2.2 vCPU-hours."]}}